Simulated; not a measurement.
{"formula": "CuGaSe2", "space_group": "I-42d", "property": "point defect", "of": {"defect": "Cu on Ga's site"}, "method": {"name": "r²SCAN supercell at one k-point, searched from several starting structures in PBEsol, corrected for its size, and set against HSE06's band edges, with the energies of the states that are stable or nearly so from a larger supercell of 128 atoms", "program": "VASP 6.6.1, with our DFT code for the band edges and the permittivity, and pydefect 0.10.1 for the correction", "known_error": "This sort of defect wasn't checked systematically, but donors' levels deeper than 0.1 eV were 0.4 eV from measured ones on average, and anion vacancies' 0.6 eV; formation energies were 0.5 eV off for Schottky and Frenkel pairs, nearly all in halides, and a like calculation of neutral oxygen vacancies was 0.8 eV off; those tests had no larger supercell."}, "notes": ["Charges from +2 to −4 were calculated, in a supercell of 48 atoms whose images lie 10.5 Å apart. There, at one mean-value k-point, away from Γ, VASP relaxed 21 defect structures with PBEsol, and then, with r²SCAN, the best at each charge that the defect held. A relaxation stops, often at its first step in the second functional, once it is predicted to gain under 4 meV more in the first or 8 meV in the second, and that gain is counted. One that runs out of steps may have up to 50 meV left. The size correction (after Kumagai and Oba) uses a static permittivity of 11.7 to 12.5 by axis.", "Where Cu has a partly filled d or f shell, its levels are less sure, since r²SCAN misplaces such a shell.", "Only the nearest neighbours are listed, so longer bonds may be left out.", "The remaining notes are on the crystal's structure and ground state.", "r²SCAN puts Cu's and Ag's filled d levels too high, so such a compound's gap is typically 0.6 to 1.1 eV too narrow, and can close."], "caution": "Some of these results are doubtful; see the notes after them.", "values": {"host_band_gap_eV": 1.35, "stable_charges": null, "transition_levels": [{"charges": "0/-1", "above_valence_band_eV": null, "below_conduction_band_eV": null}, {"charges": "-1/-2", "above_valence_band_eV": null, "below_conduction_band_eV": null}], "formation_energy_with_fermi_level_at_valence_band_top_eV": {"0": null, "-1": null, "-2": 1.83}, "formation_energy_with_fermi_level_in_mid_gap_eV": null, "growth_for_these_energies": {"favours_the_defect": "most", "chemical_potentials_from_elements_at_0_K_eV": {"Cu": 0.0, "Ga": -1.34}, "in_equilibrium_with": ["solid Cu₂GaSe₃ from OQMD"]}, "opposite_growth": {"chemical_potentials_from_elements_at_0_K_eV": {"Cu": 0.0, "Ga": -0.47}, "in_equilibrium_with": ["solid GaSe from the Materials Project"], "adds_to_formation_energy_eV": 0.87}, "unpaired_electrons": {"-1": 1, "-2": 0}}, "structure": {"cell": {"a": 5.608, "c": 11.099}, "sites": [["Cu", "4a", 0, 0, 0], ["Ga", "4b", 0, 0, 0.5], ["Se", "8d", 0.2464, 0.25, 0.125]], "relaxed_in": "r²SCAN", "starting_structure": "a measured one from the Crystallography Open Database"}, "ground_state": {"method": "r²SCAN", "program": "our DFT code", "energy_above_hull_meV_per_atom": 0, "magnetic_order": "none"}, "notes_on_the_results": {"notes": ["Aligned by the mean electrostatic potential, HSE06's valence-band top lies 0.58 eV below r²SCAN's, and its conduction-band bottom 0.21 eV above r²SCAN's, whose gap is 0.56 eV with the supercell's settings. Unless it is said below, a deep level stays put while those edges move, so its depth changes by that edge's shift.", "With r²SCAN, VASP also relaxed the states that are stable or nearly so in a larger supercell, of 128 atoms whose images lie 15.8 Å apart, and corrected them likewise. That changed their energies by +0.03 eV at −1 and −0.02 eV at −2. The results include those changes, while the structures, the relaxation that follows a capture and any other state's energy are the first cell's. Counting from the valence-band top, the first cell alone gave (0/−1) not settled; (−1/−2) at 1.13 eV. Not all of that is settled.", "The level (0/−1) isn't given: a further hole may well be held like the one before it, but this method can't show how deeply. It isn't known whether the defect can turn positive.", "At a charge of −2, it has 4 Se at 2.39 Å, where Ga had 4 Se at 2.43 Å. At a charge of −1, with one unpaired electron and 40% of the atoms' spin on three Cu and one Se, it has 4 Se at 2.40 Å, where Ga had 4 Se at 2.43 Å.", "The following capture's numbers are only for information, and aren't settled, since the energy of one of its two charges isn't. At a charge of −2 the defect can capture a hole from the valence-band top, which frees 1.08 eV. The atoms then move, by 0.8 amu^½ Å in mass-weighted distance, and give 0.05 eV to phonons, so the emission peaks at 1.03 eV. Of that relaxation, 0.03 eV is the correction for the cell's size, mostly for the ions' polarisation beyond it. The motion and its forces are only those within the cell. They relax too little within the cell for the phonons' energy to be told from noise, but by a classical estimate the band is 0.12 eV wide at half its height at 300 K. As it came, that energy is 25 meV, for a Huang–Rhys factor of 1.9, which is only for information. The two states' parabolas cross 5.7 eV up, which is the classical barrier to capture without light. Any error in HSE06's gap passes into these energies. With so little relaxation the barrier can't be told from noise either. In our tests in GaN, this method's emission peaks were 0.15 to 0.9 eV too low.", "This method gives each carrier all of its band edge's move from r²SCAN to HSE06, or none of it, though a carrier may really take a part. Carriers that several atoms near the defect share, or that spread widely only in the larger supercell, are given none, which may leave the calculated state too low at a charge of −1. Carriers in a wide orbital are given all of it, which raises the calculated state by 2.3 eV at a charge of +2 and 1.7 eV at +1, and may be too much. So the energy at a charge of +2, +1 or −1 turns on that, and isn't settled. That leaves the list of stable charges, the formation energy in mid-gap and the levels (0/−1) and (−1/−2) unsettled.", "These further numbers aren't settled. By r²SCAN's own states, at +2, +1, 0, −1 and −2, (0/−1) lies 0.46 eV inside the valence band. A carrier in a wide orbital is counted from its band edge there, and moves with it from r²SCAN to HSE06. The energy of so spread a hole depends on the cell. At its one k-point, the perfect crystal's highest filled level lies 0.20 eV below the valence-band top.", "These numbers aren't settled, and are only for information. The charges that came out stable are 0, −1 and −2. With the Fermi level at the valence-band top, the formation energy came out at 1.89 eV at a charge of +2, 1.39 eV at +1, 0.70 eV or less at 0 and 0.75 eV at −1. A bound isn't a run's energy, but that of the next charge with a weakly bound carrier added. Counted from the valence-band top, the runs put the level (−1/−2) at 1.08 eV. In mid-gap the formation energy came out at 0.08 eV.", "With the Fermi level less than 0.43 eV below the conduction-band bottom its energy is below zero, so it would form until it had pushed the Fermi level back."]}, "run_times": {"this_property": ["Our DFT code, r²SCAN single point (8 atoms, 75 k-points): 12 s on 4 vCPUs (Intel Xeon).", "Our DFT code, HSE06 single point with band energies (8 atoms, 5×5×5 k-mesh, bands at 1 k-point): 2.5 min on 16 vCPUs (Intel Xeon).", "Our DFT code, r²SCAN single point with band energies (8 atoms, 5×5×5 k-mesh, bands at 4 k-points): 17 s on 4 vCPUs (Intel Xeon).", "Our DFT code, r²SCAN DFPT Γ-point phonons, permittivity and Born charges with their ground state (8 atoms, 245 k-points, 245-point k-mesh for the density and further k-points of its own for the field's response): 2.4 min on 16 vCPUs (Intel Xeon).", "pydefect, finite-size charge corrections, 27 runs: 1 to 3 s each on 4 vCPUs, summing to 58 s.", "Its runs, timed or not, include those on the perfect crystal, and any on an element, but not those behind its hull of competing phases."]}}